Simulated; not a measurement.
{"formula": "Ca4AuGa", "space_group": "C2/c", "property": "plasma frequency and Fermi velocity", "method": {"name": "r²SCAN", "program": "The DFT code and BoltzTraP2 26.3.1", "known_error": "In our tests on 28 metals, its plasma frequencies missed the measured ones by 13% in the median and were mostly too high, most of all in the magnets Fe and FeSn, at 1.7 and 2.6 times the measured."}, "notes": ["BoltzTraP2 interpolated the bands from 3422 irreducible k-points. The sums over the Fermi surface are at 300 K, without spin–orbit coupling. The plasma frequency is Drude's, unscreened. All electrons are taken to have one mean free path λ, which isn't calculated. Correlations that make electrons heavier are left out."], "structure": {"cell": {"a": 9.508, "b": 13.983, "c": 6.817, "beta": 124.36}, "sites": [["Ca", "8f", 0.1253, 0.1808, 0.0897], ["Ca", "8f", 0.1973, 0.4425, 0.2641], ["Au", "4e", 0, 0.0047, 0.25], ["Ga", "4e", 0, 0.6344, 0.25]], "relaxed_in": "r²SCAN", "starting_structure": "a calculated one from the Alexandria database"}, "values": {"plasma_frequency_eV": 2.51, "rms_fermi_velocity_1e5_m_per_s": 3.21, "resistivity_times_mean_free_path_1e-16_ohm_m2": 27.7, "lowest_plasma_frequency_eV": 2.21, "highest_plasma_frequency_eV": 2.81, "resistivity_times_mean_free_path_along_best_axis_1e-16_ohm_m2": 23.3, "resistivity_times_mean_free_path_along_worst_axis_1e-16_ohm_m2": 32.9}, "ground_state": {"method": "r²SCAN", "program": "dft", "energy_above_hull_meV_per_atom": 55, "magnetic_order": "none"}, "notes_on_the_results": {"notes": ["The plasma frequency is 2.81 eV at 9° from [10−1], 2.46 at 13° from [101] and 2.21 along b, with a root mean square of 2.51. On their own k-mesh, these sums have 0.73 states per eV and atom at the Fermi level.", "The resistivity times λ is 23.3 × 10⁻¹⁶ Ω m² at 10° from a, 28.5 at 10° from the normal to the ab plane and 32.9 along b, with a harmonic mean of 27.7."]}, "run_times": {"this_property": ["r²SCAN single point with band energies, 10 runs (12 atoms, 120 k-points): from 9 s (bands at 72 k-points) to 1.7 min (bands at 1,711 k-points) on 16 vCPUs, summing to 8.3 min.", "BoltzTraP2, band interpolation and Boltzmann transport, 4 runs (12 atoms): from 2 s (6 bands, 72 irreducible k-points) to 7 s (7 bands, 1,232 irreducible k-points) on 4 vCPUs (AMD EPYC), summing to 14 s.", "BoltzTraP2, band interpolation and Boltzmann transport (12 atoms, 7 bands, 3,422 irreducible k-points): 32 s on 32 vCPUs (Intel Xeon).", "Together these used 2.5 vCPU-hours."]}}